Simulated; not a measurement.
{"formula": "Bi2WO6", "space_group": "Pca2_1", "property": "piezoelectric response", "method": {"name": "r²SCAN, from the Berry phases and stresses of strained cells, the Born charges and the vibrations at Γ, at 0 K", "program": "dft", "known_error": "In our tests of r²SCAN on three crystals like wurtzite, d₃₃ was 2 to 20% from the measured one, and a soft crystal's coefficients, or those whose electrons' and atoms' parts largely cancel, can be much further off."}, "notes": ["The coefficients are the independent ones of one domain, in Voigt's notation, with x along a and y in the plane of a and b. e is for a held strain, and d for a free crystal.", "The values leave out spin–orbit coupling."], "values": {"largest_longitudinal_e_C_per_m2": 4.29, "largest_longitudinal_d_pC_per_N": 47.0, "largest_shear_d_pC_per_N": 83.7, "size_of_hydrostatic_d_pC_per_N": 46.1, "largest_longitudinal_g_mV_m_per_N": 88.4, "largest_thickness_coupling_k2_percent": 36.4, "largest_shear_thickness_coupling_k2_percent": 42.9, "largest_clamped_film_e31f_C_per_m2": 2.44, "largest_harvesting_figure_GPa": 15.0, "e_C_per_m2": {"e15": -3.27, "e24": 0.23, "e31": -2.28, "e32": -0.99, "e33": -3.3}, "d_pC_per_N": {"d15": -83.7, "d24": 4.1, "d31": -18.8, "d32": 3.0, "d33": -30.4}, "elastic_constants_GPa": {"C11": 137, "C12": 44.3, "C13": -5.5, "C22": 105, "C23": 15.7, "C33": 114, "C44": 56.4, "C55": 39.0, "C66": 70.4}}, "structure": {"cell": {"a": 5.48, "b": 16.569, "c": 5.5}, "sites": [["Bi", "4a", 0.0228, 0.0768, 0], ["Bi", "4a", 0.0242, 0.5768, 0.4917], ["W", "4a", -0.0042, 0.7503, 0.0297], ["O", "4a", 0.0701, 0.1422, 0.6092], ["O", "4a", 0.0755, 0.643, 0.0977], ["O", "4a", 0.2149, 0.7694, 0.7952], ["O", "4a", 0.2283, 0.2688, 0.8498], ["O", "4a", 0.2356, 1.0003, 0.2863], ["O", "4a", 0.2352, 0.5005, 0.7766]], "relaxed_in": "r²SCAN", "starting_structure": "a measured one from the Crystallography Open Database"}, "ground_state": {"method": "r²SCAN", "program": "dft", "energy_above_hull_meV_per_atom": 0, "magnetic_order": "none"}, "notes_on_the_results": {"notes": ["The longitudinal e is largest in size along (x, y, z) = (0.68, 0.00, 0.73), at −4.29 C/m². Of that, +0.12 comes from the electrons with the atoms held, and −4.41 from the atoms' shifts.", "A plate's most nearly longitudinal thickness vibration has a coupling k² of up to 36.4%, with the plate's normal along (x, y, z) = (0.64, 0.00, 0.77). Along it, the static permittivity with the cell held is 36.8, and the stiffness against stretching is 98 GPa. A shear thickness vibration's k² is up to 42.9%, with the normal along a. Its motion is along (x, y, z) = (0.00, 0.00, 1.00), with an e of 3.27 C/m² in size and a stiffness at zero field of 39.0 GPa. The static permittivity along that normal is 41.1.", "In a film that its substrate holds in the plane, the transverse coefficient e₃₁,f, which is the charge on its faces for a stretch in the plane, is up to 2.44 C/m² in size, with the film's normal along c. With that normal, e₃₁,f is −2.44 C/m² for a stretch along (x, y, z) = (1.00, 0.00, 0.00), against −0.53 for one across that. Of the −2.44, −0.05 comes from the electrons with the atoms held, and −2.39 from the atoms' shifts, to which the vibration at 270 cm⁻¹ (91% O, by kinetic energy) gives −1.91. The harvesting figure e₃₁,f²/ε is up to 15.0 GPa, with the normal along c, where the film's relative permittivity is 44.7.", "In size, the largest longitudinal d is 47.0 pC/N, along (x, y, z) = (0.73, 0.00, 0.69). The largest voltage coefficient g of a plate with electrodes on its faces, which is d over the free crystal's permittivity, both along its normal, is 88.4 mV m/N, along (x, y, z) = (0.63, 0.00, 0.77). The largest shear coefficient of any cut is 83.7 pC/N in size, with the field along a, and the shear in a plane that contains the field. The hydrostatic coefficient, which is the polarisation that an equal pressure on all sides gives, is 46.1 pC/N in size. For a field along the polar axis, in whichever sense gives the larger result, the least of the three principal strain coefficients is −3.0 pC/N.", "The remaining notes are on the crystal's structure and ground state.", "Without spin–orbit coupling, a wide gap in r²SCAN of an oxide of Bi is typically within about 10% of the measured edge of absorption."]}, "run_times": {"this_property": ["r²SCAN DFPT Γ-point phonons, permittivity and Born charges with their ground state (36 atoms, 32 k-points, further k-points of its own for the field's response): 10 s on one H100 GPU.", "r²SCAN single point with Berry-phase polarisation, 7 runs (36 atoms, 50 k-points): 88 s to 2.4 min each on 16 vCPUs (AMD EPYC), summing to 12 min.", "Together these used 3.2 vCPU-hours and 10 s of an H100."]}}